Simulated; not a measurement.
{"property": "capture of carriers at a defect's level", "host": "α-Al₂O₃", "formula": "Al2O3", "space_group": "R-3c", "defect": "C on a site of Al next to an interstitial H", "symbol": "C_Al–H_i", "level": "(0/-1)", "series": ["Capture at the levels of C_Al–H_i in α-Al₂O₃", "Capture at the (0/-1) level of C_Al in α-Al₂O₃, alone and with a neighbouring defect", "Capture at the (0/-1) level of H_i in α-Al₂O₃, alone and with a neighbouring defect"], "method": "Every value is calculated by DFT, and not measured, in our plane-wave PAW DFT code. Each is under its method's name: the screened hybrid HSE06; DD-r²SCAN, which is r²SCAN with a share of 1/ε∞ = 0.322 of unscreened exact exchange; the middle-range hybrid HISS; or plain r²SCAN, whose gap is too narrow. The cell has 190 sites, on r²SCAN's lattice, with one mean-value k-point and smooth cutoffs centred on 510 eV (HSE06 and HISS) and 540 eV (DD-r²SCAN and r²SCAN). Each charge's start came from a search of many sites, shapes and spins in r²SCAN and HSE06, on an earlier build. HSE06 relaxed those starts. To find two states that a downhill path joins, one charge's structure is then given the other charge and relaxed. Each method relaxed both states at those spins, and followed each along the line through the minima, with closed shells kept unpolarised. Lower electronic states were searched for at both minima's structures, and not at the other points. The points take a looser SCF tolerance than the default, which moved a test's energy by under 0.2 meV. Where the carrier leaves its orbital on the defect, the difference of the two curves is extended as a straight line. Levels have Kumagai and Oba's correction (Phys. Rev. B 89, 195205), and count from that method's own band edges. The ions beyond the cell are added, as a second vibration that a point charge displaces, to the relaxation energies, Huang–Rhys factors, light, barriers and cross-sections. Cross-sections follow Alkauskas, Yan and Van de Walle (Phys. Rev. B 90, 075202), on each method's anharmonic curves. All take HSE06's electron–phonon coupling with the bands within 26 meV of the edge, uncorrected for the cell's charge, and a point charge's Sommerfeld factor at HSE06's harmonic mean mass. That analysis is by our own code. There is no spin–orbit coupling, dispersion term, vibrational entropy or narrowing of the gap by vibrations.", "lab_check": {"result": "This kind missed most of the marks that were set before it was compared with measurements. Only its levels passed. The figures are HSE06's, mostly for Si, Ge and GaN, and no gate oxide or silicon nitride was checked.", "levels": "Passed in HSE06 and DD-r²SCAN, and missed in the other two. 55 of 57 were found, and missed by 0.13 eV on average (10% of the gap), and by up to 0.67. DD-r²SCAN's missed by 0.13, HISS's by 0.18 and r²SCAN's by 0.28. Differences within a host missed by 0.14 eV, which is 90% of their mean size, though those over 0.2 eV had the right sign in 93% of pairs. The only three in oxides (Ga₂O₃ and ZnO) were all about 0.4 eV too shallow (34 to 71% of their depth). HSE06's gaps of GaN and AlN are 8% too narrow, and the other hybrids' 5 to 16% too wide. Oxides' gaps may be further off.", "relaxation_energies": "Missed. 20 were too large by 0.17 eV on average (53% of the measured mean), as an offset and not a factor, and the other hybrids' were larger still. In GaN about 0.07 eV of that comes from how the measured ones are defined. Changes within a host were good to 28%, and those over 0.1 eV had the right sign in 96% of pairs. Ten phonon energies were 37% too low, largely as they leave out the ions beyond the cell.", "light": "Missed. All 16 energies were too low, by 0.45 eV on average (17%; DD-r²SCAN's missed by 12% and HISS's by 11%) and by up to 1.3 in ZnO, though changes over 0.2 eV within a host all had the right sign. Ten widths in GaN were within 11% on average, but their order was unreliable.", "cross_sections": "Missed badly. 30 of 44 got a value. The 16 that release under three times their relaxation energy were off by a median factor of 10, and by up to 10⁵. The other 14 were off by a median factor of about 6,000, and by up to 10¹⁰ or more, nearly all too low, as were all 7 at attractive centres.", "barriers": "Missed. The cross-sections' own had a value for only 11, which missed by 0.02 eV on average, or as much as their size. Of the 16 classical barriers on the curves, 8 were under 0.1 eV, and the rest were 0.12 to 2.3 eV. So a high barrier or a small cross-section here doesn't show that the real capture is slow."}, "known_error": "A random sample, of 69 levels of 25 defects, was repeated in HSE06 in a cell about twice as large, at one k-point. In gaps over 2 eV the levels moved by 0.3% of the gap on average, the relaxation energies by 1.5% of their mean and the barriers by 5% of theirs. In narrower gaps those were 1.3%, 7% and 27%, the last mostly in a few cases. Cross-sections typically moved under twofold, but at worst by over 10⁵ (in Ge). By the later, fuller set of those repeats, about one in nine distances between the minima, and one in seven Huang–Rhys factors, moved by 10% or more. Searching 26 crossings in all coordinates changed their barriers by about 20% of their mean, and lowered 5 by over 0.1 eV. In a small cell, VASP's HSE06 repeated 172 sums of the two relaxation energies to 0.3% of their mean in the wider gaps, and to 0.5% in the narrower. In one more it ended in another electronic state, and was 55% higher. A barrier that rests on an extended curve is rough. Searching 61 defects again, with three times the random moves, found a lower state at 7 of their 183 stable charges (4%).", "definitions": "Q is the mass-weighted distance along the straight line from the higher charge's minimum (x = 0) to the lower's (x = 1). A charge's relaxation energy is its energy at the other's structure above its own minimum. Its phonon energy is from the cell's curvature along Q about that minimum, and its Huang–Rhys factor counts the phonons in its relaxation. A barrier on the curves is the least classical energy at which the two states meet, with the carrier at its band's edge. Tunnelling or a crossing off the line can make a real activation energy far lower, and a repulsive centre's field adds to it. Marcus's is (released − λ)²/4λ, for the mean relaxation energy λ, where the two are within twofold. A capture is inverted if it releases more than the final charge's relaxation energy. Light's energies are vertical ones, between the level and that band's edge. They're given where they lie in the gap and both charges keep the carrier on the defect, and don't show that it glows. A width is at half height, for a Gaussian. It takes one vibration along the line for all those in the cell, and so is narrower than they would give wherever soft and stiff ones both take part. A cross-section is for direct capture by many phonons alone, into one final structure, and is the coefficient over √(3kT/m), with the density-of-states mass. It leaves out capture through excited or hydrogen-like states, other vibrations, Auger capture and light, so a real one can be far larger. The carrier is taken to be in its band, though many oxides trap holes by themselves. A host's atom between the sites, with an empty site beside it, has sometimes just swung aside by about 1 Å, with its bonds whole. A small v is a vacancy.", "notes_with_values_in_HSE06_unless_they_name_another_method": ["Some of these results are doubtful; see the notes after them."], "band_gap_eV": {"HSE06": 8.11, "DD-r²SCAN": 10.15, "HISS": 9.45, "r²SCAN": 7.15}, "level_above_valence_band_eV": {"HSE06": 5.65, "DD-r²SCAN": 6.49, "HISS": 6.22, "r²SCAN": 4.61}, "distance_between_the_minima_u½Å": {"HSE06": 3.62, "DD-r²SCAN": 3.67, "HISS": 3.66, "r²SCAN": 3.56}, "longest_move_of_an_atom_Å": {"HSE06": 0.74, "DD-r²SCAN": 0.74, "HISS": 0.73, "r²SCAN": 0.73}, "part_of_each_relaxation_energy_from_ions_beyond_the_cell_eV": 0.39, "states": [{"charge": 0, "net_spin_μB": 0, "structure_in_HSE06": "One C lies 0.72 Å from a 6-fold site of Al, with 1 H at 1.05 Å and 3 O at 1.38 to 1.46 Å. One H lies between the sites, with 1 C at 1.05 Å and 6 O at 1.80 to 2.08 Å. Those two atoms are 1.05 Å apart.", "relaxation_energy_eV": {"HSE06": 2.76, "DD-r²SCAN": 2.89, "HISS": 2.93, "r²SCAN": 2.51}, "phonon_energy_meV": {"HSE06": 101, "DD-r²SCAN": 101, "HISS": 105, "r²SCAN": 94}, "Huang_Rhys_factor": {"HSE06": 27.0, "DD-r²SCAN": 28.0, "HISS": 28.0, "r²SCAN": 26.0}}, {"charge": -1, "net_spin_μB": 1, "structure_in_HSE06": "One C lies 0.83 Å from a 6-fold site of Al, with 1 H at 1.05 Å and 2 O at 1.39 to 1.41 Å. One H lies on a 6-fold site of Al, with 1 C at 1.05 Å and 6 O at 1.96 to 2.27 Å. Those two atoms are 1.05 Å apart.", "relaxation_is_a_rough_one_from_an_extended_curve_in": "HSE06, DD-r²SCAN, HISS and r²SCAN", "relaxation_energy_eV": {"HSE06": 5.0, "DD-r²SCAN": 5.48, "HISS": 5.51, "r²SCAN": 4.78}, "phonon_energy_meV": {"HSE06": 68, "DD-r²SCAN": 69, "HISS": 69, "r²SCAN": 70}, "Huang_Rhys_factor": {"HSE06": 71.0, "DD-r²SCAN": 77.0, "HISS": 78.0, "r²SCAN": 67.0}}], "electron_capture": {"reaction": "C_Al–H_i(0) + e⁻ → C_Al–H_i(-1)", "centre": "neutral", "energy_released_eV": {"HSE06": 2.47, "DD-r²SCAN": 3.66, "HISS": 3.22, "r²SCAN": 2.54}, "barrier_rests_on_an_extended_curve_in": "HSE06, DD-r²SCAN, HISS and r²SCAN", "barrier_on_the_curves_eV": {"DD-r²SCAN": "0.1 to 0.3, by where the extension begins", "HISS": "0.3 to 0.4, by where the extension begins"}, "Marcus's_barrier_eV": {"HSE06": 0.13, "DD-r²SCAN": 0.02, "HISS": 0.06, "r²SCAN": 0.08}, "absorbed_light_that_frees_the_carrier_eV": {"HSE06": 5.23, "DD-r²SCAN": 6.55, "HISS": 6.16, "r²SCAN": 5.05}, "direct_multiphonon_cross_section_at_300_K_cm²": {"HSE06": 1.6e-20, "r²SCAN": 2.5e-19}, "in_HSE06": {"coupling_eV_per_u½Å": 0.096, "coupling_taken_at": "C_Al–H_i(-1)", "Sommerfeld_factor_at_300_K": 1.0, "coefficient_at_300_K_cm³_per_s": 2.9e-13, "cross_section_cm²": {"150 K": 7.2e-22, "450 K": 4.9e-19}, "its_activation_energy_near_300_K_eV": 0.21}}, "hole_capture": {"reaction": "C_Al–H_i(-1) + h⁺ → C_Al–H_i(0)", "centre": "attractive", "energy_released_eV": {"HSE06": 5.65, "DD-r²SCAN": 6.49, "HISS": 6.22, "r²SCAN": 4.61}, "barrier_on_the_curves_eV": {"HSE06": "over 2.5", "DD-r²SCAN": "over 2.5", "HISS": "over 2.5"}, "Marcus's_barrier_eV": {"HSE06": 0.2, "DD-r²SCAN": 0.32, "HISS": 0.24, "r²SCAN": 0.06}, "emitted_light_eV": {"HSE06": 2.89, "DD-r²SCAN": 3.6, "HISS": 3.29, "r²SCAN": 2.1}, "its_width_at_0_K_eV": {"HSE06": 0.68, "DD-r²SCAN": 0.71, "HISS": 0.71, "r²SCAN": 0.65}, "doubts_on_the_cross_section": "An attractive centre often captures much faster through its hydrogen-like states.", "direct_multiphonon_cross_section_at_300_K_cm²": {"HSE06": "under 1e-24", "DD-r²SCAN": "under 1e-24", "HISS": "under 1e-24", "r²SCAN": 2.7e-22}, "in_HSE06": {"coupling_eV_per_u½Å": 0.036, "coupling_taken_at": "C_Al–H_i(-1)", "Sommerfeld_factor_at_300_K": 15.0}}, "agreement_between_methods": {"the_level_lies": {"in the gap's upper half": "HSE06, DD-r²SCAN, HISS and r²SCAN"}, "the_lower_barrier_on_the_curves_is": {"the electron's": "HSE06 and r²SCAN"}, "the_electron's_capture_is": {"not inverted": "HSE06, DD-r²SCAN, HISS and r²SCAN"}, "the_hole's_capture_is": {"inverted": "HSE06, DD-r²SCAN, HISS and r²SCAN"}, "range_of_λ_among_the_hybrids_as_percent_of_its_mean": 8}, "atoms_in_HSE06": {"orbital_that_takes_the_carrier": "By Löwdin's projections at x = 0.43 and one k-point, which can make like atoms differ, it has 63% on C1 (mostly p), 14% on O3 (mostly p) and 6% on O1 (mostly p), and 0% on the half of the atoms that is furthest from the defect.", "bonds_and_near_distances_that_change_most_Å_from_0_to_-1": ["O3–C1 1.463 → 2.571", "O3–Al3 2.162 → 1.876", "O3–Al4 1.991 → 1.769", "Al5–O1 2.314 → 2.137", "Al2–O7 1.881 → 2.039", "Al2–O3 1.888 → 1.771"], "columns": "atom | place at x = 0, in Å from the defect's middle | move to x = 1, in Å | moments at x = 0 and 1, in μB | Bader charges likewise", "nearest_atoms": ["H1 | 0.28 -0.43 -0.10 | -0.04 0.08 -0.05 | 0.00 0.03 | 0.22 0.15", "C1 | -0.28 0.43 0.10 | 0.21 -0.32 0.63 | 0.00 0.59 | 1.43 0.98", "O1 | -1.44 0.05 0.73 | 0.00 -0.07 0.14 | 0.00 0.10 | -1.45 -1.47", "O2 | 0.61 1.34 0.78 | 0.03 -0.02 0.11 | 0.00 0.09 | -1.44 -1.49", "O3 | -0.61 1.13 -1.14 | -0.04 0.10 -0.37 | 0.00 0.01 | -1.45 -1.70", "O4 | 1.17 -1.68 0.85 | 0.07 -0.12 0.00 | 0.00 0.06 | -1.69 -1.68", "O5 | 1.67 -0.18 -1.51 | -0.01 0.02 0.03 | 0.00 0.00 | -1.70 -1.70", "O6 | -0.68 -1.49 -1.52 | 0.00 0.02 0.02 | 0.00 0.00 | -1.70 -1.70", "Al1 | 2.41 -1.48 -0.52 | 0.00 0.01 -0.01 | 0.00 0.00 | 2.59 2.59", "Al2 | 0.12 2.75 -0.49 | -0.08 -0.18 -0.08 | 0.00 0.01 | 2.58 2.59", "Al3 | 0.18 -0.24 -2.60 | -0.07 0.11 0.07 | 0.00 0.00 | 2.59 2.59", "Al4 | -2.29 1.22 -2.20 | 0.02 0.03 -0.03 | 0.00 0.00 | 2.59 2.58", "Al5 | -2.27 -1.56 2.18 | 0.01 0.04 -0.01 | 0.00 0.01 | 2.58 2.58", "O7 | 0.85 3.87 0.82 | -0.02 -0.04 0.00 | 0.00 0.00 | -1.73 -1.72"]}, "curves_in_HSE06": {"columns": "x | Q in u½Å | the cell's energy in eV above its own minimum, of C_Al–H_i(0) | of C_Al–H_i(-1). Brackets mark a point that the curve leaves out, as one charge's electrons are changing their state there or before it, and a dash one that wasn't obtained.", "points": ["-0.31 | -1.12 | 2.673 | (5.571)", "-0.25 | -0.89 | 1.454 | (4.355)", "-0.18 | -0.64 | 0.625 | (3.528)", "-0.13 | -0.48 | 0.311 | (3.214)", "0.00 | 0.00 | 0.000 | (2.900)", "0.14 | 0.52 | 0.197 | (3.060)", "0.29 | 1.04 | 0.574 | 2.497", "0.43 | 1.55 | 0.949 | 1.670", "0.57 | 2.07 | 1.261 | 1.030", "0.71 | 2.59 | 1.542 | 0.512", "0.86 | 3.11 | 1.876 | 0.142", "1.00 | 3.62 | 2.365 | 0.000", "1.14 | 4.15 | 3.099 | 0.170", "1.27 | 4.60 | 3.960 | 0.608", "1.41 | 5.10 | 5.132 | 1.395", "1.56 | 5.64 | 6.649 | 2.583"]}, "host_crystal": {"primitive_cell_Å": ["-4.7596 0.0000 0.0000", "2.3798 -4.1219 0.0000", "-2.3798 1.3740 4.3321"], "supercell_matrix": [[-2, -3, -1], [0, 2, -1], [3, 0, -1]], "nearest_image_Å": 12.7, "means_over_directions_in_r²SCAN": {"optical_permittivity": 3.1, "static_permittivity": 10.1, "mean_longitudinal_optical_phonon_meV": 108}, "masses_of_one_band_and_valley_in_HSE06": {"electron": {"density_of_states": 0.38, "harmonic_mean": 0.38}, "hole": {"density_of_states": 2.1, "harmonic_mean": 0.9}}}, "notes_on_the_results": {"notes_with_values_in_HSE06_unless_they_name_another_method": ["This C_Al–H_i(0) lies 0.03 eV above the lowest that was found at that charge. The level between the two charges' lowest states is at 5.68 eV from the valence band's edge.", "C_Al–H_i(-1) is never the lowest charge (a negative U), by at least 0.02 eV: 0 and -2 are equal at 5.65 eV from the valence band's edge.", "In HSE06, DD-r²SCAN and HISS the bound on the hole's barrier holds only on this straight line. Two parabolas with the mean relaxation energy would cross at under half that height, so a bent path may be far lower.", "In HSE06, DD-r²SCAN, HISS and r²SCAN an atom moves by over 0.6 Å, so one straight vibration describes the change only roughly."]}, "run_times": ["HSE06 relaxation and search for lower electronic states in our DFT code, 3 runs (191 atoms): 19 to 28 s each on one H100.", "HSE06 in our DFT code: both charges' relaxations, the points of both curves, and the searches for lower electronic states (191 atoms): 168 s on one H100.", "HSE06 relaxation of the perfect supercell, and band edges in the primitive cell, in our DFT code (190 atoms): 22 s on one H200.", "HSE06 electron–phonon couplings with the band edges in our DFT code (191 atoms): 77 s on one H100.", "DD-r²SCAN in our DFT code: both charges' relaxations, the points of both curves, and the searches for lower electronic states (191 atoms): 220 s on one H100.", "DD-r²SCAN relaxation of the perfect supercell, and band edges in the primitive cell, in our DFT code (190 atoms): 14 s on one H200.", "HISS in our DFT code: both charges' relaxations, the points of both curves, and the searches for lower electronic states (191 atoms): 231 s on one H100.", "HISS relaxation of the perfect supercell, and band edges in the primitive cell, in our DFT code (190 atoms): 28 s on one H200.", "r²SCAN in our DFT code: both charges' relaxations, the points of both curves, and the searches for lower electronic states (191 atoms): 857 s on 32 vCPUs (AMD EPYC 9755).", "r²SCAN relaxation of the perfect supercell, and band edges in the primitive cell, in our DFT code (190 atoms): 12 s on 32 vCPUs (AMD EPYC)."]}